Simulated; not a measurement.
{"formula": "Sr2Zr3O8", "space_group": "C2/m", "property": "point defect", "of": {"defect": "interstitial Zr"}, "method": {"name": "r²SCAN supercell at one k-point, searched from several starting structures in PBEsol, corrected for its size, and set against HSE06's band edges", "program": "VASP 6.6.1, with our DFT code for the band edges and the permittivity, and pydefect 0.10.1 for the correction"}, "notes": ["Charges from +4 to −2 were calculated, in a supercell of 65 atoms whose images lie 10.0 Å apart. There, at one mean-value k-point, away from Γ, VASP relaxed 21 defect structures with PBEsol, and then, with r²SCAN, the best at each charge that the defect held. A relaxation stops, often at its first step in the second functional, once it is predicted to gain under 4 meV more in the first or 8 meV in the second, and that gain is counted. One that runs out of steps may have up to 50 meV left. The size correction (after Kumagai and Oba) uses a static permittivity of 9.8 to 19.8 by axis.", "The remaining notes are on the crystal's structure and ground state.", "The gap in r²SCAN is typically 20 to 30% too narrow, by our tests."], "caution": "Some of these results are doubtful; see the notes after them.", "values": {"host_band_gap_eV": 5.5, "stable_charges": null, "transition_levels": [{"charges": "+4/+3", "above_valence_band_eV": 3.94, "below_conduction_band_eV": 1.56}, {"charges": "+3/+2", "above_valence_band_eV": null, "below_conduction_band_eV": null}, {"charges": "+2/+1", "above_valence_band_eV": null, "below_conduction_band_eV": null}, {"charges": "+1/0", "above_valence_band_eV": 4.76, "below_conduction_band_eV": 0.75}, {"charges": "0/-1", "above_valence_band_eV": 5.08, "below_conduction_band_eV": 0.42}], "formation_energy_with_fermi_level_at_valence_band_top_eV": {"+4": -13.72, "+3": -9.78, "+2": null, "+1": -0.42, "0": 4.34, "-1": 9.42, "-2": 15.03}, "formation_energy_with_fermi_level_in_mid_gap_eV": -2.71, "growth_for_these_energies": {"favours_the_defect": "most", "chemical_potentials_from_elements_at_0_K_eV": {"Zr": -0.37}, "in_equilibrium_with": ["the phases into which the crystal would decompose, in its place", "solid SrZrO₃ from the Materials Project", "solid Sr₂Zr₇O₁₆ from the Materials Project", "solid ZrO (structure by analogy)"]}, "opposite_growth": {"chemical_potentials_from_elements_at_0_K_eV": {"Zr": -9.05}, "in_equilibrium_with": ["the phases into which the crystal would decompose, in its place", "O₂ gas at 1000 K and 1 bar", "solid SrZrO₃ from the Materials Project", "solid Sr₂Zr₇O₁₆ from the Materials Project"], "adds_to_formation_energy_eV": 8.69}, "unpaired_electrons": {"+4": 0, "+3": 1, "+2": 0, "+1": null, "0": 2, "-1": 1}, "capture_of_a_carrier": {"charge_before": 3, "captures": "hole", "zero_phonon_line_eV": 3.94, "relaxation_energy_eV": 1.16, "mean_phonon_energy_meV": null, "huang_rhys_factor": null, "classical_barrier_to_nonradiative_capture_eV": null, "emission_peak_if_radiative_eV": 2.78, "emission_width_at_300_K_eV": 0.68}}, "structure": {"cell": {"a": 11.857, "b": 6.581, "c": 5.492, "beta": 110.93}, "sites": [["Sr", "4i", 0.2801, 0, 0.842], ["Zr", "2a", 0, 0, 0], ["Zr", "4h", 0, 0.2631, 0.5], ["O", "4i", 0.0966, 0, 0.4079], ["O", "4i", 0.3972, 0, 0.5465], ["O", "8j", 0.1037, 0.2163, 0.8916]], "relaxed_in": "r²SCAN", "starting_structure": "a guess, made by putting other elements into a structure that a learned potential had relaxed, and scaling its cell"}, "ground_state": {"method": "r²SCAN", "program": "our DFT code", "energy_above_hull_meV_per_atom": 62, "magnetic_order": "none"}, "notes_on_the_results": {"notes": ["Aligned by the mean electrostatic potential, HSE06's valence-band top lies 0.73 eV below r²SCAN's, and its conduction-band bottom 0.35 eV above r²SCAN's, whose gap is 4.42 eV with the supercell's settings. Unless it is said below, a deep level stays put while those edges move, so its depth changes by that edge's shift.", "At a charge of +4, it has 6 O at 2.02 to 2.21 Å, and one Sr atom has moved 1.9 Å away from it. At a charge of +3, with one unpaired electron and 73% of the atoms' spin on one Zr, it has 6 O at 2.15 to 2.18 Å. At a charge of +1, with three unpaired electrons and 52% of the atoms' spin on one Zr, it has 6 O at 2.25 to 2.32 Å. At a charge of 0, with two unpaired electrons and 62% of the atoms' spin on one Zr, it has 6 O at 2.29 to 2.39 Å and 1 Sr at 2.80 Å. At a charge of −1, with one unpaired electron and 65% of the atoms' spin on one Zr, it has 6 O at 2.31 to 2.43 Å and 2 Sr at 2.80 Å.", "These energies put the crystal 62 meV per atom above its competing phases of other formulas, so it is taken as level with them, which narrows the chemical potentials' range or fixes them. From its element at 0 K, whatever else that would form, it costs 0.37 eV less.", "At a charge of +3 the defect can capture a hole from the valence-band top, which frees 3.94 eV. The atoms then rearrange, by 17.8 amu^½ Å in mass-weighted distance, and give 1.16 eV to phonons, so the emission peaks at 2.78 eV. Of that relaxation, 0.43 eV is the correction for the cell's size, mostly for the ions' polarisation beyond it. The motion and its forces are only those within the cell. An atom moves by 1.5 Å or more, so that distance is too long if a like site lies nearer. By the forces that set off that motion, the phonons' mean energy is 59 meV, and so the Huang–Rhys factor is 20. That makes the band 0.61 eV wide at half its height in the cold, and 0.68 eV at 300 K. The two states' parabolas cross 1.7 eV up, which is the classical barrier to capture without light. Any error in HSE06's gap passes into these energies. One pair of parabolas doesn't describe so long a move, so the phonons' energy, the Huang–Rhys factor and the barrier can't be trusted. The hole is taken from its band's edge, though by this method it first traps itself in this crystal, by 0.77 eV, which would lower the zero-phonon line by as much. In our tests in GaN, this method's emission peaks were 0.15 to 0.9 eV too low.", "Where Zr has a partly filled d or f shell, its levels are less sure, since r²SCAN misplaces such a shell. The spin isn't settled, since with one unpaired electron the charge of +1 lies only about 0.05 eV higher than with three.", "The closed shell at a charge of +2 came out unstable beside a stable open one, from whose structure it wasn't started. So a lower form or spin of it may have been missed, and its energy and levels aren't settled.", "These numbers aren't settled, and are only for information. The charges that came out stable are +4, +3, +1, 0 and −1. With the Fermi level at the valence-band top, the formation energy came out at −5.00 eV at a charge of +2. Counted from the valence-band top, the runs put the level (+3/+1) at 4.68 eV.", "O₂ is taken as no richer than at 1000 K and 1 bar, and all else is at 0 K. With the Fermi level less than 3.43 eV above the valence-band top its energy is below zero, so it would form until it had pushed the Fermi level back. No growth is in equilibrium with so unstable a crystal. Its own atoms' chemical potentials are on average 0.06 eV higher than those that are used, and one element's may be many times that, which would shift the formation energies, but not the levels.", "The size correction reaches 2.8 eV, so the energy at a charge of +4 and +3 is less sure. By this method, the last electron at a charge of −1 is bound hardly more deeply, if at all, than one that traps itself in the perfect crystal, which gains 0.35 eV with its self-interaction avoided. So it may belong or pass to the host, and that charge may not be stable. Its structure at a charge of +2 isn't described here, and may differ by bonds that are broken or made. Each charge's spin was chosen at a k-point that splits degenerate levels, and in PBEsol unless another came close there, so a higher one may be the true one. Only its likeliest places were calculated, so a lower one may have been missed. Only the nearest neighbours are listed, so longer bonds may be left out. HSE06 often makes so wide a gap too narrow, by a few tenths of an eV or, in the widest, by over 2 eV, so levels may lie further from one edge or both than is given, and one just inside the true gap may be missed. The edges' error also passes into the formation energies of charged states, and of those with a shallow or localised carrier."], "on_the_method": {"known_error": "This sort of defect wasn't checked systematically, but donors' levels deeper than 0.1 eV were 0.4 eV from measured ones on average, and anion vacancies' 0.6 eV; formation energies were 0.5 eV off for Schottky and Frenkel pairs, nearly all in halides, and a like calculation of neutral oxygen vacancies was 0.8 eV off."}}, "run_times": {"this_property": ["Our DFT code, r²SCAN single point (13 atoms, 48 k-points): 6 s on 4 vCPUs (AMD EPYC).", "Our DFT code, HSE06 single point with band energies (13 atoms, 30 k-points, bands at 6 k-points): 82 s on 16 vCPUs (AMD EPYC).", "Our DFT code, r²SCAN single point with band energies (13 atoms, 100 k-points, bands at 4 k-points): 10 s on 4 vCPUs (AMD EPYC).", "Our DFT code, r²SCAN DFPT Γ-point phonons, permittivity and Born charges with their ground state (13 atoms, 48 k-points, further k-points of its own for the field's response): 20 s on 16 vCPUs (AMD EPYC).", "pydefect, finite-size charge corrections, 28 runs: 2 to 3 s each on 4 vCPUs (AMD EPYC), summing to 66 s.", "Its runs, timed or not, include those on the perfect crystal, and any on an element, but not those behind its hull of competing phases."]}}